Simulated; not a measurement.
{"formula": "Ag2ZnSiS4", "space_group": "Pc", "property": "phonon spectrum", "method": {"name": "harmonic phonons by finite displacements in r²SCAN", "program": "The DFT code for the forces and phonopy 4.13 for the interpolation, with our own scripts for the force constants and sums", "known_error": "In our tests of r²SCAN on insulators without moments, the highest optical frequency at Γ, without any longitudinal shift, was typically 1.3% from the measured one (91 crystals) and the entropy at 298 K 1.2% (62), with nine in ten within about 6 and 4%, but one soft polar mode was 30% too low."}, "notes": ["The force constants are from frozen waves at 8 distinct wavevectors, on a superlattice that is at least 12 Å across.", "The LO–TO splitting is from Born charges and ε∞ found by perturbation theory with r²SCAN.", "The optical frequencies at Γ are without the shift of the longitudinal modes.", "The sums over the modes are given whether or not the crystal survives to each temperature, and leave out anharmonicity and thermal expansion.", "An instability between the calculated wavevectors could be missed, as could a weak one to a uniform strain.", "The Debye temperature is that of a Debye spectrum with the same mean frequency, and can lie far from the usual one, which rests on the sound waves.", "The dispersion's lines are in the reciprocal axes of the conventional cell, and run from Γ up to the wave that doubles the primitive cell. A point with * is interpolated, which is least sure for the lowest branches, and can make a real mode imaginary. At ζ = 0 the longitudinal modes have their shift for that direction.", "Wavevectors q are in the reciprocal axes of the conventional cell.", "The remaining notes are on the crystal's structure and ground state.", "r²SCAN puts Cu's and Ag's filled d levels too high, so such a compound's gap is typically 0.6 to 1.1 eV too narrow, and can close."], "structure": {"cell": {"a": 6.427, "b": 6.553, "c": 10.163, "beta": 128.8}, "sites": [["Ag", "2a", 0, 0.1536, 0], ["Ag", "2a", 0.234, 0.3205, 0.7475], ["Zn", "2a", 0.7418, 0.3142, 0.242], ["Si", "2a", 0.4979, 0.184, 0.4951], ["S", "2a", 0.1529, 0.1994, 0.4816], ["S", "2a", 0.4096, 0.3156, 0.2733], ["S", "2a", 0.6124, 0.1265, 0.0075], ["S", "2a", 0.8166, 0.3406, 0.7188]], "relaxed_in": "r²SCAN", "starting_structure": "a calculated one from the Materials Project"}, "values": {"has_imaginary_modes": false, "highest_frequency_cm-1": 534, "optical_frequencies_at_gamma_cm-1": [34, 36, 40, 44, 50, 53, 63, 64, 64, 82, 92, 96, 103, 104, 122, 158, 160, 164, 182, 189, 194, 202, 210, 221, 226, 239, 242, 251, 256, 267, 270, 303, 306, 307, 310, 318, 325, 395, 398, 484, 493, 501, 502, 512, 516], "highest_longitudinal_frequency_at_gamma_cm-1": 534, "frequencies_at_zone_boundary_cm-1": {"q = (0, 0, 1/2)": [31, 31, 40, 40, 44, 44, 52, 52, 65, 65, 70, 70, 89, 89, 98, 98, 108, 108, 162, 162, 175, 175, 190, 190, 204, 204, 223, 223, 243, 243, 253, 253, 270, 270, 304, 304, 309, 309, 326, 326, 396, 396, 487, 487, 501, 501, 529, 529], "q = (1/2, 0, 1/2)": [34, 34, 38, 38, 40, 40, 49, 49, 53, 53, 64, 64, 92, 92, 98, 98, 121, 121, 164, 164, 178, 178, 192, 192, 206, 206, 226, 226, 239, 239, 253, 253, 274, 274, 301, 301, 309, 309, 317, 317, 398, 398, 494, 494, 507, 507, 524, 524], "q = (1/2, 0, 0)": [34, 35, 43, 43, 45, 49, 51, 51, 57, 58, 66, 70, 91, 93, 102, 102, 121, 124, 162, 166, 183, 184, 187, 193, 198, 210, 215, 226, 240, 245, 249, 255, 274, 275, 300, 306, 307, 308, 312, 322, 397, 397, 490, 490, 503, 512, 520, 530], "q = (0, 1/2, 0)": [34, 34, 36, 37, 46, 47, 47, 51, 54, 54, 63, 67, 98, 98, 101, 101, 111, 115, 157, 170, 177, 181, 187, 194, 207, 207, 214, 224, 236, 237, 251, 257, 268, 275, 298, 300, 311, 314, 318, 326, 395, 398, 491, 494, 501, 505, 519, 534], "q = (0, 1/2, 1/2)": [35, 35, 45, 45, 46, 46, 50, 50, 59, 59, 68, 68, 96, 96, 101, 101, 119, 119, 159, 159, 180, 180, 191, 191, 207, 207, 218, 218, 236, 236, 254, 254, 271, 271, 300, 300, 313, 313, 321, 321, 395, 395, 491, 491, 500, 500, 529, 529], "q = (1/2, 1/2, 1/2)": [36, 36, 39, 39, 46, 46, 49, 49, 57, 57, 66, 66, 96, 96, 100, 100, 129, 129, 170, 170, 185, 185, 189, 189, 206, 206, 220, 220, 235, 235, 252, 252, 279, 279, 296, 296, 309, 309, 317, 317, 398, 398, 501, 501, 508, 508, 520, 520], "q = (1/2, 1/2, 0)": [37, 38, 43, 45, 46, 50, 52, 56, 56, 60, 66, 70, 96, 98, 101, 101, 127, 129, 166, 166, 182, 183, 192, 194, 207, 208, 218, 220, 238, 241, 248, 253, 279, 281, 294, 300, 306, 307, 312, 322, 396, 397, 495, 506, 506, 506, 516, 526]}, "dispersion_cm-1": {"(ζ, 0, 0)": {"ζ = 0": [0, 0, 0, 34, 36, 40, 44, 50, 53, 63, 64, 64, 82, 92, 96, 103, 104, 122, 159, 160, 164, 187, 194, 194, 202, 210, 221, 228, 239, 242, 251, 257, 267, 271, 303, 306, 307, 310, 325, 325, 395, 398, 487, 501, 502, 512, 516, 524], "ζ = 1/4*": [27, 31, 39, 40, 45, 46, 50, 51, 58, 59, 65, 65, 87, 91, 98, 102, 103, 121, 161, 162, 172, 185, 190, 196, 197, 211, 220, 226, 241, 242, 250, 256, 270, 273, 299, 306, 308, 310, 319, 324, 396, 398, 489, 494, 507, 507, 522, 525], "ζ = 1/2": [34, 35, 43, 43, 45, 49, 51, 51, 57, 58, 66, 70, 91, 93, 102, 102, 121, 124, 162, 166, 183, 184, 187, 193, 198, 210, 215, 226, 240, 245, 249, 255, 274, 275, 300, 306, 307, 308, 312, 322, 397, 397, 490, 490, 503, 512, 520, 530]}, "(0, ζ, 0)": {"ζ = 0": [0, 0, 0, 34, 36, 40, 44, 50, 53, 63, 63, 64, 82, 92, 96, 103, 104, 122, 158, 160, 181, 182, 189, 194, 202, 213, 221, 227, 240, 242, 252, 256, 269, 270, 304, 306, 308, 310, 318, 328, 395, 398, 484, 493, 502, 510, 514, 533], "ζ = 1/4*": [23, 24, 34, 36, 40, 46, 47, 52, 53, 59, 64, 66, 85, 95, 98, 102, 103, 121, 156, 166, 178, 184, 187, 198, 199, 211, 218, 226, 238, 240, 252, 256, 268, 273, 301, 302, 310, 313, 318, 327, 395, 398, 487, 493, 503, 507, 516, 533], "ζ = 1/2": [34, 34, 36, 37, 46, 47, 47, 51, 54, 54, 63, 67, 98, 98, 101, 101, 111, 115, 157, 170, 177, 181, 187, 194, 207, 207, 214, 224, 236, 237, 251, 257, 268, 275, 298, 300, 311, 314, 318, 326, 395, 398, 491, 494, 501, 505, 519, 534]}, "(0, 0, ζ)": {"ζ = 0": [0, 0, 0, 34, 36, 40, 44, 50, 53, 63, 64, 64, 82, 92, 97, 103, 104, 122, 160, 164, 168, 182, 189, 194, 202, 210, 221, 227, 239, 242, 251, 257, 267, 270, 303, 306, 307, 312, 324, 325, 395, 398, 485, 494, 501, 512, 516, 532], "ζ = 1/4*": [19, 22, 36, 38, 43, 46, 47, 51, 52, 63, 64, 67, 84, 92, 95, 102, 104, 117, 160, 166, 168, 182, 187, 196, 197, 210, 222, 226, 240, 243, 252, 256, 268, 271, 303, 306, 308, 311, 325, 326, 395, 397, 485, 495, 496, 508, 522, 532], "ζ = 1/2": [31, 31, 40, 40, 44, 44, 52, 52, 65, 65, 70, 70, 89, 89, 98, 98, 108, 108, 162, 162, 175, 175, 190, 190, 204, 204, 223, 223, 243, 243, 253, 253, 270, 270, 304, 304, 309, 309, 326, 326, 396, 396, 487, 487, 501, 501, 529, 529]}}, "density_of_states": {"bin_width_cm-1": 40, "percent_of_modes": [6, 19, 11, 3, 12, 11, 10, 10, 2, 4, 0, 0, 9, 3]}, "mean_frequency_cm-1": 216, "mean_frequency_by_element_cm-1": {"Ag": 69, "Zn": 141, "Si": 383, "S": 266}, "debye_temperature_of_the_mean_frequency_K": 414, "widest_gap_cm-1": 85, "branch_groups": [{"branches": 12, "range_cm-1": [0, 72], "kinetic_energy_percent": {"Ag": 81, "S": 12}}, {"branches": 6, "range_cm-1": [82, 129], "kinetic_energy_percent": {"Zn": 56, "Ag": 20, "S": 18}}, {"branches": 10, "range_cm-1": [156, 228], "kinetic_energy_percent": {"S": 69, "Si": 13}}, {"branches": 4, "range_cm-1": [235, 257], "kinetic_energy_percent": {"S": 88}}, {"branches": 2, "range_cm-1": [267, 281], "kinetic_energy_percent": {"S": 86}}, {"branches": 6, "range_cm-1": [294, 328], "kinetic_energy_percent": {"S": 85, "Zn": 11}}, {"branches": 2, "range_cm-1": [395, 399], "kinetic_energy_percent": {"S": 98}}, {"branches": 6, "range_cm-1": [484, 534], "kinetic_energy_percent": {"Si": 62, "S": 38}}], "zero_point_energy_meV_per_atom": 40.1, "vibrational_free_energy_meV_per_atom": {"50 K": 39, "100 K": 34, "200 K": 14, "298 K": -15, "600 K": -146, "1000 K": -378}, "vibrational_entropy_J_per_K_mol_atoms": {"50 K": 5.7, "100 K": 12.9, "200 K": 24.5, "298 K": 32.9, "600 K": 49.2, "1000 K": 61.7}, "isochoric_heat_capacity_J_per_K_mol_atoms": {"50 K": 7.7, "100 K": 13.5, "200 K": 19.7, "298 K": 22.1, "600 K": 24.2, "1000 K": 24.7}, "isochoric_specific_heat_at_298_K_J_per_g_K": 0.405, "mean_on_site_force_constant_N_per_m": {"Ag": 46, "Zn": 103, "Si": 288, "S": 158}, "rms_displacement_along_one_axis_at_298_K_Å": {"Ag": 0.167, "Zn": 0.121, "Si": 0.096, "S": 0.114}, "rms_displacement_along_one_axis_at_0_K_Å": {"Ag": 0.054, "Zn": 0.05, "Si": 0.048, "S": 0.053}, "rms_displacement_by_axis_at_298_K_Å": {"Ag": {"a": 0.151, "b": 0.179, "c": 0.166}, "Zn": {"a": 0.12, "b": 0.124, "c": 0.123}, "Si": {"a": 0.095, "b": 0.097, "c": 0.097}, "S": {"a": 0.11, "b": 0.121, "c": 0.112}}}, "ground_state": {"method": "r²SCAN", "program": "dft", "energy_above_hull_meV_per_atom": 0, "magnetic_order": "none"}, "notes_on_the_results": {"notes": ["The zone's boundary is listed only where a wave doubles the cell. The softest mode there has 74% of its kinetic energy on Ag and 16% on S. Ag moves furthest."]}, "run_times": {"this_property": ["r²SCAN single point (16 atoms, 64 k-points): 37 s on 4 vCPUs (AMD EPYC).", "r²SCAN single point, 216 runs: from 8 s (16 atoms, 64 k-points) to 47 s (32 atoms, 32 k-points) on 16 vCPUs (AMD EPYC), summing to 76 min.", "r²SCAN DFPT permittivity and Born charges with their ground state (16 atoms, 48 k-points, further k-points of its own for the field's response): 57 s on 16 vCPUs (AMD EPYC).", "phonopy, phonon spectrum and thermal properties from given force constants (16 atoms): 4 s on 4 vCPUs (AMD EPYC).", "phonopy, phonon density of states from given force constants (16 atoms): 2 s on 4 vCPUs (AMD EPYC).", "phonopy, phonon dispersion from given force constants (16 atoms): 2 s on 4 vCPUs (AMD EPYC).", "Together these used 20 vCPU-hours."]}}